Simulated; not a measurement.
{"formula": "C15H18F2O4", "space_group": "P2_1", "property": "effective masses", "method": {"name": "r²SCAN+rVV10 without spin–orbit coupling or phonons, as the bare bands' conductivity masses, averaged over each edge's carriers at 300 K", "program": "The DFT code and BoltzTraP2 26.3.1"}, "notes": ["A carrier's mass is the harmonic mean over directions.", "The distance to the next band is the least at one k-point, among the states within 0.1 eV of the edge.", "A density-of-states mass gives the effective density of states at 300 K, and can lie under the conductivity mass where a band isn't parabolic.", "Values are capped at 50 mₑ. A heavier mass is only rough, and the interpolation's noise can make it far too light.", "Coordinates of k are in the reciprocal axes of the conventional cell.", "The remaining notes are on the crystal's structure and ground state.", "In a crystal of molecules, the gap in r²SCAN+rVV10 was typically 35 to 45% narrower than by G₀W₀ in our tests."], "caution": "Some of these results are doubtful; see the notes after them.", "values": {"electron_mass_mₑ": 20, "electron_masses_by_direction_mₑ": {"along a": 12, "along b": 16, "normal to the ab plane": "over 50"}, "electron_density_of_states_mass_mₑ": 11, "effective_density_of_conduction_states_at_300_K_per_cm3": 9.2e+20, "conduction_bottom_at": "Γ", "distance_to_the_next_conduction_band_eV": 0.0, "hole_mass_mₑ": 8.0, "hole_masses_by_direction_mₑ": {"at 7° from c": 4.7, "along b": 12, "at 7° from the normal to the bc plane": 14}, "hole_density_of_states_mass_mₑ": 5.7, "effective_density_of_valence_states_at_300_K_per_cm3": 3.4e+20, "valence_top_at": "Γ", "distance_to_the_next_valence_band_eV": 0.0}, "structure": {"cell": {"a": 10.237, "b": 6.523, "c": 10.789, "beta": 112.77}, "sites": [["C", "2a", 0.0197, 0, 0.338], ["C", "2a", 0.0873, 0.8143, 0.425], ["C", "2a", 0.1018, 0.77, 0.0042], ["C", "2a", 0.1185, 0.1849, 0.3838], ["C", "2a", 0.1929, 0.0007, 0.8688], ["C", "2a", 0.1997, 0.813, 0.9337], ["C", "2a", 0.2402, 0.7816, 0.4412], ["C", "2a", 0.2587, 0.8886, 0.2165], ["C", "2a", 0.2659, 0.7155, 0.316], ["C", "2a", 0.2733, 0.1367, 0.4131], ["C", "2a", 0.2859, 0.0429, 0.8066], ["C", "2a", 0.302, 0.6701, 0.9365], ["C", "2a", 0.308, 0.094, 0.2882], ["C", "2a", 0.3877, 0.8987, 0.8093], ["C", "2a", 0.3958, 0.7126, 0.8747], ["H", "2a", -0.004, 0.9665, 0.2325], ["H", "2a", -0.0093, 0.7893, 0.9382], ["H", "2a", 0.0257, 0.6748, 0.3853], ["H", "2a", 0.0813, 0.5374, 0.6547], ["H", "2a", 0.0824, 0.3106, 0.3115], ["H", "2a", 0.0907, 0.838, 0.5266], ["H", "2a", 0.1205, 0.2418, 0.4798], ["H", "2a", 0.1152, 0.1142, 0.8692], ["H", "2a", 0.1154, 0.6113, 0.0407], ["H", "2a", 0.1866, 0.6001, 0.2609], ["H", "2a", 0.2804, 0.1885, 0.7559], ["H", "2a", 0.2877, 0.6637, 0.5172], ["H", "2a", 0.309, 0.5251, 0.9883], ["H", "2a", 0.3363, 0.8505, 0.173], ["H", "2a", 0.4034, 0.5017, 0.4029], ["H", "2a", 0.4499, 0.2473, 0.5433], ["H", "2a", 0.4597, 0.9329, 0.7605], ["H", "2a", 0.4757, 0.6008, 0.8786], ["O", "2a", 0.1232, 0.9098, 0.1136], ["O", "2a", 0.3214, 0.9628, 0.4971], ["O", "2a", 0.3549, 0.3013, 0.4843], ["O", "2a", 0.4038, 0.6298, 0.355], ["F", "2a", 0.2616, 0.2525, 0.1987], ["F", "2a", 0.4533, 0.0946, 0.3324]], "relaxed_in": "r²SCAN+rVV10", "starting_structure": "a measured one from the Crystallography Open Database"}, "ground_state": {"method": "r²SCAN+rVV10", "program": "dft", "energy_above_hull_meV_per_atom": 209, "magnetic_order": "none"}, "notes_on_the_results": {"notes": ["Electrons, whose edge lies at Γ: 11.8 mₑ along a, 15.9 along b and 180 normal to the ab plane, with a harmonic mean of 19.6. Their density-of-states mass, with all bands and valleys, is 11.0 mₑ. At the edge's own wavevector, the next band lies 0.19 eV higher. Among the states within 0.1 eV of the edge, that vertical distance falls to zero.", "HSE06 puts the valence top at zone-boundary point k = (0, 0.5, 0), so the holes' masses may differ from these.", "The remaining notes are on the crystal's structure and ground state.", "Its volume ends 5% smaller than in the measured structure from which it began. The calculation leaves out thermal and zero-point expansion."], "on_the_method": {"known_error": "We have no test on crystals of molecules or on bands as narrow as its electrons' and holes', whose masses depend strongly on the functional, and whose real carriers often hop as small polarons."}}, "run_times": {"this_property": ["r²SCAN+rVV10 single point with band energies, 6 runs (78 atoms, 18 k-points): from 19 s (bands at 1 k-point) to 5.3 min (bands at 320 k-points) on 16 vCPUs, summing to 12 min.", "BoltzTraP2, band interpolation and Boltzmann transport (78 atoms, 10 bands, 287 irreducible k-points): 4 s on 4 vCPUs (AMD EPYC).", "Together these used 3.1 vCPU-hours."]}}